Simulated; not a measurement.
{"material": "amorphous Al₆₈Mg₂₃Si₉ oxide", "nominal_atomic_percent": {"Al": 27.98, "Mg": 9.47, "O": 58.85, "Si": 3.7}, "how_its_cells_were_made": "The learned potential PET-MAD-S 1.6 cooled 6 melts of about 100 atoms (starting temperature 3100 to 3400 K) at 68 to 76 K/ps, with its pressure corrected to DFT's, to 45% of their starting temperature, and then to 300 K in a few ps. VASP, in r²SCAN+rVV10 without spin, then relaxed each glass's atoms and volume at 0 K. Springs kept the hot anions from pairing. So fast a quench leaves more disorder than a real glass has, and the composition may really crystallise or unmix.", "cell": "Number 1 of 6. One cell's values scatter about the glass's.", "atoms_in_the_cell": {"Al": 28, "Mg": 9, "O": 59, "Si": 4}, "structure": {"method": "A learned potential's quench, last relaxed in r²SCAN+rVV10 by our DFT code.", "cubic_cell_side_angstrom": 10.138, "positions_angstrom": {"Al": [[5.08, 4.03, 8.01], [1.95, 3.2, 9.47], [1.63, 3.7, 3.19], [5.09, 6.79, 6.4], [8.99, 6.25, 4.87], [8.39, 8.05, 1.59], [2.84, 8.78, 7.33], [3.88, 8.66, 3.95], [10.05, 8.5, 6.63], [9.55, 9.39, 4.15], [8.21, 3.71, 6.69], [1.31, 8.56, 2.56], [4.56, 1.07, 6.1], [6.56, 3.72, 1.23], [7.61, 1.19, 1.57], [5.98, 9.1, 2.32], [7.5, 8.2, 8.26], [0.33, 5.04, 7.47], [2.46, 3.51, 6.17], [5.02, 2.22, 9.8], [6.92, 8.84, 5.4], [8.52, 5.8, 9.84], [5.37, 4.12, 5.4], [6.63, 6.28, 3.48], [5.51, 6.36, 9.51], [2.08, 0.98, 4.71], [8.91, 4.14, 2.49], [4.31, 4.77, 1.46]], "Mg": [[8.6, 2.9, 9.57], [3.49, 8.12, 0.56], [7.14, 1.2, 7.4], [0.62, 8.26, 9.72], [6.8, 1.63, 4.2], [4.33, 1.74, 2.92], [2.82, 6.14, 8.71], [2.0, 6.53, 5.25], [0.7, 1.44, 7.32]], "O": [[2.53, 2.22, 3.52], [6.81, 7.42, 2.1], [2.82, 1.77, 6.26], [7.69, 7.38, 4.65], [2.73, 4.86, 2.21], [3.58, 7.68, 6.09], [1.31, 9.54, 6.84], [4.58, 0.53, 10.0], [5.93, 4.52, 9.69], [5.1, 8.19, 9.49], [8.24, 4.48, 0.85], [4.05, 6.15, 0.38], [1.57, 2.6, 1.08], [1.34, 3.56, 7.61], [5.81, 5.05, 2.34], [3.67, 3.37, 9.16], [8.69, 0.76, 3.63], [8.21, 5.29, 3.6], [4.75, 3.01, 1.37], [10.05, 3.03, 3.34], [1.12, 9.81, 1.04], [7.57, 9.56, 1.26], [5.46, 2.16, 7.9], [0.15, 7.4, 5.26], [4.26, 9.87, 7.51], [0.46, 1.65, 5.41], [5.15, 2.53, 4.72], [2.45, 7.68, 3.68], [4.19, 8.94, 2.15], [1.09, 9.89, 3.83], [4.73, 5.97, 7.95], [6.06, 0.74, 2.63], [1.83, 4.5, 4.84], [4.01, 4.18, 6.51], [9.17, 4.74, 8.62], [9.27, 8.26, 8.17], [1.57, 5.02, 9.93], [6.55, 4.23, 6.77], [7.2, 6.77, 9.23], [6.46, 7.86, 6.84], [5.65, 8.53, 4.13], [0.37, 5.07, 2.25], [1.49, 6.27, 7.26], [6.3, 0.42, 5.79], [9.29, 5.01, 6.12], [8.71, 2.31, 7.7], [8.74, 9.43, 5.77], [9.34, 7.13, 0.45], [6.8, 9.81, 8.56], [5.47, 5.82, 4.89], [9.3, 1.54, 0.78], [1.69, 7.28, 1.23], [2.46, 8.13, 8.93], [7.56, 2.84, 2.52], [1.15, 1.49, 9.17], [6.84, 2.17, 0.17], [8.15, 2.7, 5.21], [9.64, 8.28, 2.79], [3.69, 0.12, 4.7]], "Si": [[1.55, 5.65, 1.32], [9.39, 2.03, 4.42], [5.18, 9.68, 8.89], [0.76, 1.23, 0.63]]}}, "density": {"method": "The volume that VASP's r²SCAN+rVV10 gave after the learned potential's quench.", "known_error": "It was 4% from the measured density (root mean square) in 45 oxide glasses and dense films.", "g_per_cm3": 3.24}, "thermal_conductivity": {"method": "Calculated by the harmonic theory of Allen and Feldman, in r²SCAN+rVV10 without spin, by our plane-wave PAW DFT code. That relaxed the cell's atoms again at its volume, to 0.003 eV/Å, and found its force constants by perturbation theory, at 500 eV and Γ. They were interpolated to 4×4×4 wavevectors, with the long-ranged forces of the Born charges. A mode's diffusivity sums its couplings to the others by the heat flux, and we gave that sum's delta function a Gaussian's standard deviation of 1.5 meV, which is four spacings of the lower half of the modes. The modes have Bose–Einstein statistics, and the structure is frozen at every temperature. Anharmonicity, the long free paths of sound waves, any electrons' heat and a film's interfaces are left out.", "known_error": "It usually reads low, and it failed its check on films. For about 55 bulk oxide glasses at room temperature, it gave a median 0.8 of the measured value, and 0.65 to 1.1 for eight in ten. About a quarter of those were measured as diffusivities, which we multiplied by our own heat capacities. For 19 oxide and nitride films the median was 0.8 too, but that range was 0.5 to 1.6, and it predicted the changes between one laboratory's films no better than assuming none. In–Zn and In–Ga–Zn oxides read 0.45 to 0.75, and no oxide of Hf or Zr could be checked. Other temperatures are nearly unchecked, and the cold values can be much lower still, as Si₃N₄'s was at 100 K.", "cautions": ["Some of these results are doubtful; see the notes after them."], "at_300_k_w_per_m_k": 1.53, "along_x_y_and_z_at_300_k_w_per_m_k": [1.7, 1.48, 1.4], "by_temperature_w_per_m_k": {"100 K": 0.563, "150 K": 0.914, "200 K": 1.18, "250 K": 1.38, "300 K": 1.53, "400 K": 1.71, "500 K": 1.82, "600 K": 1.88}, "notes_on_the_results": {"cautions": ["In this cell, the Bragg reflections are near or over our limit for a glass, so there may be some crystalline order."]}}, "dielectric_response": {"method": "Perturbation theory in r²SCAN+rVV10 by our DFT code, on a shifted 2×2×2 mesh, with the ions' part from the harmonic modes at Γ. One soft mode can dominate that part in a cell.", "known_error": "These weren't themselves checked against measurements. In 356 oxide cells both constants were a median 2% above those of a method in VASP, whose static constant erred by about 25% against measured oxides. That one was 1.6 to 1.8 times too high for five of nine films with much La or Zr, and only 0.4 to 0.6 of the four highest measured constants, those of Nb₂O₅, SrTa₂O₆, LaLuO₃ and a bismuth borate.", "electronic_dielectric_constant": 2.86, "static_dielectric_constant": 9.65, "mean_born_charges_e": {"Al": 2.78, "Mg": 2.05, "O": -1.85, "Si": 3.16}}, "run_times": ["r²SCAN+rVV10 relaxation, perturbation theory with a field and Allen–Feldman sums in our DFT code (100 atoms): 324 s on 16 vCPUs (AMD EPYC)."]}